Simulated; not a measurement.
{"material": "NbGa₃ on GaN(000-1)", "family": "contacts to nitride semiconductors", "design": {"semiconductor": "GaN", "face": "(000-1)", "contact": "NbGa3"}, "name": "NbGa₃ on GaN(000-1)", "semiconductor": "GaN", "semiconductor_face": "(000-1)", "contact": "NbGa3", "contact_structure": "relaxed from COD 8107412", "contact_space_group": "I4/mmm", "spin": "none, so any magnetic order is left out", "terminating_element": null, "segregated_element": null, "method": "Periodic cells of alternating semiconductor and contact, each with two interfaces and its own orientation of the contact, which takes the strain. The learned potential PET-MAD chose each cell's endings and arrangement. Our DFT code then relaxed all but the semiconductor's middle in r²SCAN (PAW, 480 eV). A barrier joins r²SCAN's Fermi level to the bulk's HSE06 band edges through the electrostatic potential in that middle, with spin–orbit coupling in the valence edge. It is the named face's, and the interface energy is the mean of that face's and the opposite one's. The interface energy is against the bulk semiconductor and the strained contact, whose strain energy is the learned potential's, at the chemical potentials given, which are in the middle of any range that is left free, and against the pure element for any added atoms. That with no reservoir has each cell at the potentials that favour it least, of those that the two crystals allow. A relaxation has settled once its forces are under 0.12 eV/Å and the next step promises under 0.03 eV, or once they are under 0.35 eV/Å and two steps have gained under 0.03 eV.", "check_against_measurements": {"summary": "This method failed its comparison with measurements on such contacts. Against published electron barriers of 13 contacts on GaN and AlN, it was 1.16 eV off (root mean square), though studies of n-type and p-type layers differ by more than that among themselves. Within one study, the difference between two contacts was 1.00 eV off, which is worse than the 0.42 eV of predicting none. AlGaN₂, BN, most compounds and interface energies are unchecked. That comparison came before the search was made to favour stoichiometric faces, and a rerun of most of its cases was still worse than predicting none. The calculated gaps of GaN and AlN are 3.15 and 5.61 eV, against a measured 3.43 (Liu et al., MRS Proceedings) and 6.02 (Physical Review B 82, 075208, 2010). So these values are this method's, and aren't known to be a real contact's.", "properties": {}}, "notes": ["with one cell, the barrier is that of the arrangement found, and another search could give a different one", "on this polar face the barrier is rough, as the potential's slope in the semiconductor's middle is followed in a straight line to the face", "every interface is clean and at 0 K; the search lets the outer 3 to 4 Å of each crystal mix, which for a reactive metal can take up most or all of the contact, as that may be only 11 Å thick", "the search is short and can miss the lowest arrangement, and the barriers have no image lowering or band bending", "the k-mesh is shifted to leave out the zone's centre, so states at a band's very edge aren't sampled; a negative barrier means that the Fermi level lies in the band, and its size is rough", "VASP supplied the band edges' small steps from the k-mesh to the true extrema, and the spin–orbit shift", "in choosing the cells, any more or less N than a stoichiometric face has was priced at whichever end of the semiconductor's range of chemical potentials favours it least", "the search could add or remove outer atoms, so the element that meets the contact needn't be the one that usually ends this face"], "caution": "Some of these results are doubtful; see the notes after them.", "electron_barrier_eV": 0.15, "hole_barrier_eV": 3.0, "hse06_band_gap_eV": 3.15, "interface_energy_J_per_m2": 1.26, "interface_energy_with_no_reservoir_J_per_m2": 1.47, "values_are": "means over the cells", "cells_without_a_result": 0, "barrier_standard_error_eV": 0.27, "barrier_standard_error_is": "from the 0.27 eV by which such a contact's cells usually scatter", "chemical_potentials_against_the_elements_eV": {"Ga": -0.23, "N": -1.07, "Nb": -0.69}, "cells": [{"contact_face": "(001)", "contact_strains_percent": [3.0, -0.9], "area_angstrom2": 44.0, "formula": "Ga77N45Nb9", "electron_barrier_eV": 0.15, "hole_barrier_eV": 3.0, "interface_energy_J_per_m2": 1.26, "rough_electron_barrier_at_the_opposite_face_eV": 1.4, "k_mesh": [6, 4, 1], "largest_force_eV_per_angstrom": 0.126, "relaxation_settled": true, "thickest_mixed_layer_angstrom": 0.0, "contact_atoms": 41, "contact_atoms_over_3.6_angstrom_from_the_semiconductors": 30, "structure_from_the_learned_potential": {"lattice_angstrom": [[4.783, 2.761, 0.0], [-6.377, 5.523, 0.0], [-2.418, 2.019, 38.736]], "species": ["Nb", "Ga", "Ga", "Ga", "Nb", "Nb", "Ga", "Ga", "Ga", "Ga", "Ga", "Ga", "Ga", "Ga", "Ga", "Ga", "Ga", "N", "N", "N", "N", "N", "Ga", "Ga", "Ga", "Ga", "Ga", "N", "N", "N", "N", "N", "Ga", "Ga", "Ga", "Ga", "Ga", "N", "N", "N", "N", "N", "Ga", "Ga", "Ga", "Ga", "Ga", "N", "N", "N", "N", "N", "Ga", "Ga", "Ga", "Ga", "Ga", "N", "N", "N", "N", "N", "Ga", "Ga", "Ga", "Ga", "Ga", "N", "N", "N", "N", "N", "Ga", "Ga", "Ga", "Ga", "Ga", "N", "N", "N", "N", "N", "Ga", "Ga", "Ga", "Ga", "Ga", "N", "N", "N", "N", "N", "Ga", "Ga", "Ga", "Ga", "Ga", "N", "N", "N", "N", "N", "Ga", "Ga", "Ga", "Ga", "Ga", "Nb", "Nb", "Nb", "Ga", "Ga", "Ga", "Ga", "Ga", "Ga", "Ga", "Ga", "Ga", "Nb", "Nb", "Nb", "Ga", "Ga", "Ga", "Ga", "Ga", "Ga", "Ga", "Ga", "Ga"], "cartesian_positions_angstrom": [[2.956, 3.538, -15.446], [0.552, 2.147, -15.292], [-2.104, 6.748, -15.27], [-3.166, 3.072, -15.266], [-0.784, 4.442, -15.408], [-4.511, 5.365, -15.411], [2.412, 1.72, -13.264], [1.113, 3.963, -13.261], [-1.337, 2.608, -13.251], [0.008, 0.283, -13.25], [-0.196, 6.253, -13.229], [-2.644, 4.967, -13.232], [1.602, 2.76, -10.734], [0.007, 5.55, -10.708], [-3.156, 5.508, -10.707], [-1.585, 2.754, -10.704], [4.785, 2.764, -10.704], [0.007, 3.691, -10.067], [-4.767, 6.437, -10.067], [3.185, 3.674, -10.058], [-3.174, 3.669, -10.04], [-1.594, 6.454, -10.04], [0.001, 3.681, -8.096], [-4.779, 6.439, -8.096], [3.186, 3.676, -8.092], [-3.186, 3.675, -8.084], [-1.595, 6.442, -8.083], [1.592, 2.756, -7.47], [-1.59, 2.756, -7.466], [0.001, 0.0, -7.466], [-0.001, 5.518, -7.464], [-3.19, 5.518, -7.464], [-3.188, 5.522, -5.503], [-1.592, 2.76, -5.505], [0.001, 5.521, -5.503], [0.001, 0.001, -5.505], [1.594, 2.76, -5.506], [-4.782, 6.442, -4.875], [-3.188, 3.68, -4.876], [-1.594, 6.442, -4.876], [3.188, 3.68, -4.876], [0.0, 3.68, -4.875], [-4.783, 6.443, -2.917], [-3.188, 3.682, -2.917], [-1.594, 6.443, -2.917], [3.188, 3.682, -2.917], [0.0, 3.682, -2.917], [-3.188, 5.522, -2.277], [-1.594, 2.761, -2.277], [0.0, 5.522, -2.277], [0.0, 0.0, -2.277], [1.594, 2.761, -2.277], [-3.188, 5.522, -0.32], [-1.594, 2.761, -0.32], [0.0, 5.522, -0.32], [0.0, 0.0, -0.32], [1.594, 2.761, -0.32], [-4.783, 6.443, 0.32], [-3.188, 3.682, 0.32], [-1.594, 6.443, 0.32], [3.188, 3.682, 0.32], [0.0, 3.682, 0.32], [-4.783, 6.443, 2.277], [-3.188, 3.682, 2.277], [-1.594, 6.443, 2.277], [3.188, 3.682, 2.277], [0.0, 3.682, 2.277], [-3.188, 5.522, 2.917], [-1.594, 2.761, 2.917], [0.0, 5.522, 2.917], [0.0, 0.0, 2.917], [1.594, 2.761, 2.917], [-3.187, 5.523, 4.86], [-1.594, 2.764, 4.859], [0.003, 5.525, 4.862], [-0.001, 0.004, 4.86], [1.595, 2.766, 4.862], [-4.783, 6.446, 5.508], [-3.185, 3.683, 5.52], [-1.593, 6.445, 5.507], [3.188, 3.687, 5.519], [-0.004, 3.682, 5.517], [1.593, 0.927, 7.442], [-1.591, 6.445, 7.441], [3.187, 3.692, 7.459], [-0.01, 3.679, 7.454], [-3.181, 3.684, 7.461], [-1.593, 8.283, 8.098], [1.589, 2.768, 8.102], [0.004, 5.522, 8.099], [-3.19, 5.534, 8.102], [-1.597, 2.762, 8.156], [-1.575, 8.268, 10.025], [1.584, 2.775, 10.028], [0.012, 5.517, 10.022], [-3.192, 5.564, 10.03], [-1.596, 2.761, 10.109], [1.57, 0.945, 10.695], [-1.568, 6.425, 10.693], [0.006, 3.695, 10.734], [3.193, 3.64, 10.712], [-3.204, 3.731, 10.704], [1.452, 1.173, 12.638], [-1.487, 6.201, 12.636], [-3.479, 3.984, 12.594], [3.424, 3.361, 12.615], [0.012, 3.702, 12.683], [-3.192, 6.47, 14.648], [-0.415, 1.89, 14.683], [0.402, 5.51, 14.689], [-1.938, 4.067, 14.634], [1.924, 3.336, 14.685], [-5.58, 5.082, 14.735], [-1.37, 5.984, 16.853], [-2.399, 2.329, 16.836], [1.344, 1.425, 16.857], [-3.74, 4.618, 16.835], [-0.014, 3.704, 16.866], [3.723, 2.791, 16.842], [1.865, 3.251, 19.004], [-5.59, 5.087, 19.004], [-1.885, 4.158, 18.998], [-3.196, 6.466, 19.041], [0.514, 5.541, 19.025], [-0.531, 1.87, 19.039], [3.703, 2.785, 21.185], [-3.729, 4.628, 21.178], [-0.005, 3.71, 21.171], [1.313, 1.401, 21.184], [-1.335, 6.011, 21.172], [-2.399, 2.329, 21.179]]}, "structure_relaxed_in_r2scan": {"lattice_angstrom": [[4.783, 2.761, 0.0], [-6.377, 5.523, 0.0], [-2.355, 1.983, 38.805]], "species": ["Nb", "Ga", "Ga", "Ga", "Nb", "Nb", "Ga", "Ga", "Ga", "Ga", "Ga", "Ga", "Ga", "Ga", "Ga", "Ga", "Ga", "N", "N", "N", "N", "N", "Ga", "Ga", "Ga", "Ga", "Ga", "N", "N", "N", "N", "N", "Ga", "Ga", "Ga", "Ga", "Ga", "N", "N", "N", "N", "N", "Ga", "Ga", "Ga", "Ga", "Ga", "N", "N", "N", "N", "N", "Ga", "Ga", "Ga", "Ga", "Ga", "N", "N", "N", "N", "N", "Ga", "Ga", "Ga", "Ga", "Ga", "N", "N", "N", "N", "N", "Ga", "Ga", "Ga", "Ga", "Ga", "N", "N", "N", "N", "N", "Ga", "Ga", "Ga", "Ga", "Ga", "N", "N", "N", "N", "N", "Ga", "Ga", "Ga", "Ga", "Ga", "N", "N", "N", "N", "N", "Ga", "Ga", "Ga", "Ga", "Ga", "Nb", "Nb", "Nb", "Ga", "Ga", "Ga", "Ga", "Ga", "Ga", "Ga", "Ga", "Ga", "Nb", "Nb", "Nb", "Ga", "Ga", "Ga", "Ga", "Ga", "Ga", "Ga", "Ga", "Ga"], "cartesian_positions_angstrom": [[2.895, 3.552, -15.441], [0.5, 2.171, -15.302], [-2.172, 6.76, -15.266], [-3.243, 3.089, -15.286], [-0.852, 4.457, -15.426], [-4.571, 5.39, -15.415], [2.348, 1.766, -13.228], [1.055, 3.993, -13.271], [-1.383, 2.651, -13.229], [-0.016, 0.298, -13.223], [-0.284, 6.234, -13.198], [-2.758, 4.979, -13.201], [1.622, 2.757, -10.737], [0.014, 5.557, -10.725], [-3.146, 5.5, -10.724], [-1.58, 2.752, -10.732], [4.79, 2.766, -10.729], [0.017, 3.691, -10.078], [-4.759, 6.431, -10.065], [3.197, 3.679, -10.045], [-3.165, 3.665, -10.033], [-1.589, 6.456, -10.034], [0.007, 3.68, -8.115], [-4.774, 6.435, -8.108], [3.192, 3.677, -8.1], [-3.18, 3.672, -8.094], [-1.593, 6.443, -8.094], [1.597, 2.755, -7.464], [-1.582, 2.757, -7.457], [0.006, 0.0, -7.455], [0.002, 5.516, -7.458], [-3.185, 5.516, -7.455], [-3.187, 5.52, -5.508], [-1.589, 2.759, -5.51], [0.002, 5.518, -5.51], [0.003, -0.001, -5.508], [1.596, 2.758, -5.514], [-4.78, 6.442, -4.864], [-3.186, 3.678, -4.866], [-1.592, 6.441, -4.866], [3.189, 3.679, -4.866], [0.004, 3.679, -4.864], [-4.783, 6.443, -2.917], [-3.188, 3.682, -2.917], [-1.594, 6.443, -2.917], [3.188, 3.682, -2.917], [0.0, 3.682, -2.917], [-3.188, 5.522, -2.277], [-1.594, 2.761, -2.277], [0.0, 5.522, -2.277], [0.0, 0.0, -2.277], [1.594, 2.761, -2.277], [-3.188, 5.522, -0.32], [-1.594, 2.761, -0.32], [0.0, 5.522, -0.32], [0.0, 0.0, -0.32], [1.594, 2.761, -0.32], [-4.783, 6.443, 0.32], [-3.188, 3.682, 0.32], [-1.594, 6.443, 0.32], [3.188, 3.682, 0.32], [0.0, 3.682, 0.32], [-4.783, 6.443, 2.277], [-3.188, 3.682, 2.277], [-1.594, 6.443, 2.277], [3.188, 3.682, 2.277], [0.0, 3.682, 2.277], [-3.188, 5.522, 2.917], [-1.594, 2.761, 2.917], [0.0, 5.522, 2.917], [0.0, 0.0, 2.917], [1.594, 2.761, 2.917], [-3.189, 5.526, 4.862], [-1.596, 2.766, 4.862], [0.001, 5.527, 4.864], [-0.002, 0.006, 4.862], [1.594, 2.768, 4.865], [-4.783, 6.449, 5.504], [-3.187, 3.687, 5.514], [-1.594, 6.448, 5.503], [3.188, 3.69, 5.514], [-0.004, 3.685, 5.511], [1.592, 0.933, 7.446], [-1.594, 6.451, 7.445], [3.189, 3.698, 7.463], [-0.01, 3.687, 7.456], [-3.184, 3.691, 7.462], [-1.591, 8.288, 8.094], [1.59, 2.776, 8.087], [0.002, 5.529, 8.087], [-3.192, 5.541, 8.094], [-1.599, 2.771, 8.14], [-1.574, 8.276, 10.038], [1.582, 2.784, 10.028], [0.005, 5.524, 10.027], [-3.198, 5.569, 10.039], [-1.598, 2.778, 10.11], [1.573, 0.96, 10.681], [-1.574, 6.428, 10.682], [0.004, 3.703, 10.706], [3.197, 3.659, 10.681], [-3.214, 3.735, 10.691], [1.515, 1.251, 12.635], [-1.544, 6.145, 12.631], [-3.505, 3.94, 12.6], [3.418, 3.463, 12.599], [0.045, 3.691, 12.682], [-3.196, 6.432, 14.645], [-0.447, 1.861, 14.697], [0.428, 5.504, 14.698], [-1.903, 4.067, 14.583], [1.899, 3.29, 14.646], [-5.594, 5.064, 14.554], [-1.348, 5.989, 16.863], [-2.4, 2.307, 16.869], [1.326, 1.376, 16.868], [-3.739, 4.594, 16.865], [-0.016, 3.684, 16.887], [3.725, 2.774, 16.873], [1.863, 3.227, 19.027], [-5.585, 5.07, 19.028], [-1.887, 4.143, 19.024], [-3.194, 6.45, 19.057], [0.51, 5.52, 19.062], [-0.534, 1.85, 19.067], [3.712, 2.771, 21.224], [-3.731, 4.609, 21.222], [-0.01, 3.685, 21.212], [1.326, 1.389, 21.23], [-1.344, 5.989, 21.213], [-2.403, 2.305, 21.23]]}}], "notes_on_the_results": {"notes": ["at electron barriers under 0.29 eV the Fermi level is inside r²SCAN's own conduction band, whose electrons may hold the barrier up", "the search could add or remove atoms at the chemical potentials given, as if from a reservoir, and the interface energy includes what that gained; had the two crystals been their only source, with pure elements left over, the same cells would give 1.47 J/m², or less if those elements reacted in turn"]}, "run_times": ["structure search with the learned potential PET-MAD (131 atoms): 538 s on 16 vCPUs (AMD EPYC).", "r²SCAN relaxation in our DFT code (131 atoms): 337 s on 16 vCPUs (Intel Xeon).", "r²SCAN single point in our DFT code (131 atoms): 1,014 s on 16 vCPUs (Intel Xeon)."]}